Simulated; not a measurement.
{"formula": "B2AsP", "space_group": "I-42d", "property": "large polarons", "method": {"name": "r²SCAN, by Fröhlich's model and Feynman's solution of it, from the band masses, the Born charges and the vibrations at Γ", "program": "dft", "known_error": "In our tests on six simple semiconductors and halides, the electrons' coupling lay within 20% of the value that follows from measurements in five (listed by Devreese, arXiv:cond-mat/0004497) and was half of it in CuCl (whose measured phonon we took from memory), and holes, edges of d or f bands and compounds of Pb, Bi or Po weren't tested."}, "notes": ["Spin–orbit coupling is left out. Where an edge is made of the levels of As, other than s levels, it can change that carrier's mass severalfold, and the other values change with the mass.", "Masses are in electron masses, at the polar phonons' energy from each band edge, and α is the Fröhlich coupling. The model leaves out short-range forces, which can trap a carrier whatever its α.", "Here k is in the reciprocal vectors of the cell that is given.", "The remaining notes are on the crystal's structure and ground state.", "The gap in r²SCAN is typically 20 to 30% too narrow, by our tests."], "caution": "Some of these results are doubtful; see the notes after them.", "structure": {"cell": {"a": 4.659, "c": 9.305}, "sites": [["B", "8d", 0.2684, 0.25, 0.125], ["As", "4a", 0, 0, 0], ["P", "4b", 0, 0, 0.5]], "relaxed_in": "r²SCAN", "starting_structure": "a calculated one from the Alexandria database"}, "values": {"electron_frohlich_coupling": null, "electron_polaron_binding_meV": null, "electron_polaron_mass_m_e": null, "hole_frohlich_coupling": 0.008, "hole_polaron_binding_meV": 0.71, "hole_polaron_mass_m_e": 0.34, "mean_longitudinal_polar_phonon_meV": 85}, "ground_state": {"method": "r²SCAN", "program": "dft", "energy_above_hull_meV_per_atom": 17, "magnetic_order": "none"}, "notes_on_the_results": {"notes": ["ε∞ is 9.12 and ε₀ is 9.21, and 1/ε∞ − 1/ε₀, as a mean over directions, is 0.000987. The longitudinal polar modes that screen most lie between 43 and 98 meV.", "Electrons, at a point near k = (0, 0, 0.39): the conductivity mass is 0.11, and α uses ⟨√m⟩² = 0.35. Summed over the polar modes, α is 0.01, and with a mean phonon of 85 meV the length √(ħ/2mω) is 11.4 Å. The polaron is bound by 0.64 meV, and its mass is 0.11. With the band's anisotropy, the coupling adds to the polaron's mass, to first order, as α = 0.01 would in a round band. By direction and band, the masses run from about 0.21 to 1.2 or more, so one mass stands for them only roughly. The conductivity mass and the polaron's mass are unsure, since they depend on how the band is interpolated and averaged between the calculated directions. Another valley at a point near k = (0.19, 0, 1), 0.06 eV further from the gap, is left out. None of these numbers for the electrons counts as a value, since their band is so far from a parabola that the conductivity mass may be far too light. By another interpolation of the bands, summed over the whole zone with any other valleys, the conductivity mass is about 0.32 instead.", "Holes, at Γ: the conductivity mass is 0.34, and α uses ⟨√m⟩² = 0.44, over 3 bands. Summed over the polar modes, α is 0.01, and with a mean phonon of 85 meV the length √(ħ/2mω) is 10.1 Å. The polaron is bound by 0.71 meV, and its mass is 0.34. By direction and band, the masses run from about 0.12 to 1.9 or more, so one mass stands for them only roughly.", "Each band within 0.12 eV of an edge is calculated out to 0.4 Å⁻¹ from it, and interpolated smoothly between the calculated directions. The conductivity mass is from the carriers' mean squared speed in those bands, by Boltzmann's weights. Their kT is set to two fifths of the phonons' energy, so that a parabolic band's current would be carried at that energy.", "For the coupling and the range of masses, a band is taken as a parabola in each direction, which understates α and the polaron's mass where it flattens further out. Where it doesn't reach the phonons' energy, the parabola is fitted where it comes nearest to that, and is rough. In the coupling, a split-off band counts by its Boltzmann factor at 300 K, or is left out if it's over 0.04 eV away and flat in some direction. A polaron's mass is the conductivity mass times the factor that Feynman's whole solution gives for the ellipsoid that best fits its band.", "With so narrow a calculated gap, ε∞ and a light band's mass can be far off, and the polarons' values with them."]}, "run_times": {"this_property": ["r²SCAN DFPT Γ-point phonons, permittivity and Born charges with their ground state (8 atoms, 128 k-points, 432-point k-mesh for the density and further k-points of its own for the field's response): 41 s on 4 vCPUs (Intel Xeon 6975P-C).", "r²SCAN single point with band energies, 7 runs (8 atoms, 5×5×5 k-mesh): from 5 s (bands at 1 k-point) to 9 s (bands at 49 k-points) on 4 vCPUs, summing to 49 s.", "Together these used 6.0 vCPU-minutes."]}}